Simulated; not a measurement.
{"formula": "Na5B2P3O13", "space_group": "P2_1", "property": "relaxed structure and formation energy", "method": {"name": "r²SCAN", "program": "dft", "known_error": "On oxides and halides in our tests, it missed measured formation enthalpies by 0.07 eV per atom and volumes by 1% on average. Its competing phases and elements may have used any of our builds. Put on one zero, their energies agreed within 0.13 meV per atom in nine of ten, but about one magnetic run in fifty ended in another state."}, "notes": ["A learned potential took the relaxation's first steps, and DFT finished it. No distortion of lower symmetry was looked for, except any that an order of spins or orbitals brings, so the crystal may be unstable against one.", "The hull is built from a list of measured and predicted phases of these elements, in the same method. Most of those were relaxed by a learned potential and then loosely by DFT, which in a few left the potential's cell as it was.", "A label such as Na1 counts that element's sites, in the structure's order.", "Our list of phases has no other structure of this formula, so none was compared.", "The gap in r²SCAN is typically 20 to 30% too narrow, by our tests."], "structure": {"cell": {"a": 6.696, "b": 11.555, "c": 7.643, "beta": 114.98}, "sites": [["Na", "2a", 0.0233, -0.0014, 0.4842], ["Na", "2a", 0.1183, 0.7674, 0.2779], ["Na", "2a", 0.1454, 0.2786, 0.2669], ["Na", "2a", 0.4028, 0.404, 0.9568], ["Na", "2a", 0.4488, 0.5, 0.4899], ["B", "2a", 0.2874, 0.6829, 0.0003], ["B", "2a", 0.3685, 0.1321, 0.0068], ["P", "2a", 0.0015, 0.0175, 0.9911], ["P", "2a", 0.3434, 0.7483, 0.6926], ["P", "2a", 0.3415, 0.2297, 0.6764], ["O", "2a", 0.0174, 0.4433, 0.8545], ["O", "2a", 0.0747, 0.6467, 0.9933], ["O", "2a", 0.1234, 0.4747, 0.2121], ["O", "2a", 0.2338, 0.7684, 0.8384], ["O", "2a", 0.2359, 0.1914, 0.8188], ["O", "2a", 0.2419, 0.647, 0.5611], ["O", "2a", 0.2535, 0.0343, 0.0403], ["O", "2a", 0.2489, 0.3473, 0.5962], ["O", "2a", 0.3065, 0.1386, 0.5263], ["O", "2a", 0.3359, 0.8605, 0.5895], ["O", "2a", 0.4063, 0.7495, 0.1849], ["O", "2a", 0.4079, 0.2235, 0.1604], ["O", "2a", 0.4257, 0.5932, 0.9876]], "relaxed_in": "r²SCAN", "before_relaxation": {"source": "a measured one from the Crystallography Open Database", "space_group": "P2_1", "cell": {"a": 6.711, "b": 11.618, "c": 7.686, "beta": 115.17}, "sites": [["Na", "2a", 0.0269, 0, 0.4953], ["Na", "2a", 0.1187, 0.7701, 0.2772], ["Na", "2a", 0.1496, 0.2756, 0.2652], ["Na", "2a", 0.4044, 0.4035, 0.9674], ["Na", "2a", 0.455, 0.5003, 0.4903], ["B", "2a", 0.2888, 0.6808, 0.0037], ["B", "2a", 0.3683, 0.1326, 0.0037], ["P", "2a", 0.0012, 0.0165, 0.9901], ["P", "2a", 0.3426, 0.7438, 0.6935], ["P", "2a", 0.3436, 0.2308, 0.6792], ["O", "2a", 0.0092, 0.4451, 0.8556], ["O", "2a", 0.0755, 0.6448, 0.9966], ["O", "2a", 0.1304, 0.4727, 0.2102], ["O", "2a", 0.2313, 0.7631, 0.8377], ["O", "2a", 0.2391, 0.1965, 0.822], ["O", "2a", 0.2421, 0.6464, 0.5596], ["O", "2a", 0.2484, 0.0337, 0.0302], ["O", "2a", 0.2513, 0.3478, 0.5969], ["O", "2a", 0.3091, 0.1393, 0.534], ["O", "2a", 0.3371, 0.8565, 0.5939], ["O", "2a", 0.4031, 0.7499, 0.1819], ["O", "2a", 0.4095, 0.2185, 0.1603], ["O", "2a", 0.4287, 0.5923, 0.9935]]}}, "values": {"formation_energy_eV_per_atom": -2.479, "energy_above_hull_meV_per_atom": 0, "cohesive_energy_eV_per_atom": 5.3, "band_gap_eV": 6.01, "gap_is_direct": false, "least_direct_gap_eV": 6.04, "density_g_per_cm3": 2.71, "volume_Å3_per_atom": 11.65, "magnetic_order": "none", "dimensions_of_bonding": 3, "is_polar": true, "nearest_neighbours_Å": {"B–O": 1.42, "P–O": 1.5, "Na–O": 2.2}, "neighbours": {"Na1": "6 O (5 at 2.39 to 2.57 and 1 at 2.89 Å) [1 more O at 3.23 Å]", "Na2 and Na3": "6 O at 2.28 to 2.50 Å [more O from 3.13 Å]", "Na4": "8 O at 2.20 to 2.76 Å [1 more O at 3.20 Å]", "Na5": "5 O at 2.33 to 2.55 Å [distorted NaO₅ square pyramid]", "B1 and B2": "4 O at 1.42 to 1.52 Å", "P1, P2 and P3": "4 O at 1.50 to 1.60 Å", "O1, O6, O9 and O10": "1 P at 1.50 to 1.51 Å and 3 Na at 2.28 to 2.57 Å", "O2 and O12": "1 B at 1.46 to 1.52 Å, 1 P at 1.59 to 1.60 Å (B–O–P 117 to 127°) and 2 Na at 2.32 to 2.59 Å", "O3": "1 P at 1.50 Å and 3 Na (1 at 2.30, 1 at 2.33 and 1 at 2.89 Å)", "O4, O5 and O11": "1 B at 1.50 to 1.51 Å, 1 P at 1.59 Å (B–O–P 117 to 123°) and 2 Na (1 at 2.32 to 2.34 and 1 at 2.68 to 2.76 Å)", "O7": "1 B at 1.45 Å, 1 P at 1.58 Å (B–O–P 130°) and 1 Na at 2.74 Å", "O8": "1 P at 1.51 Å and 4 Na at 2.41 to 2.59 Å", "O13": "2 B at 1.42 and 1.43 Å (115° apart) and 1 Na at 2.20 Å"}, "shortest_distances_of_other_pairs_Å": {"Na–P": 2.84, "Na–B": 2.96, "Na–Na": 3.25}, "lowest_mixture_of_other_formulas": [{"formula": "Na3BP2O8", "space_group": "C2/c", "share_of_atoms": 0.696, "formation_energy_eV_per_atom": -2.474, "structure_is_from": "the Materials Project"}, {"formula": "Na4P2O7", "space_group": "P2_12_12_1", "share_of_atoms": 0.162, "formation_energy_eV_per_atom": -2.422, "structure_is_from": "the Materials Project"}, {"formula": "Na3B6PO13", "space_group": "Pnma", "share_of_atoms": 0.143, "formation_energy_eV_per_atom": -2.545, "structure_is_from": "the Materials Project"}], "energy_above_that_mixture_meV_per_atom": -4}, "measured": ["Measured at an unlisted temperature: a = 6.711 Å, b = 11.618 Å, c = 7.686 Å and β = 115.17° (Zeitschrift für Kristallographie 210, 446, 1995; COD 8103442). The relaxed volume is 1.2% smaller. In the measured cell, the relaxed fractional coordinates put every atom within 0.09 Å of its measured place.", "Measured: density 2.68 g/cm³.", "Measured: volume 11.79 Å³/atom (diffraction)."], "notes_on_the_results": {"notes": ["Through its 5 to 8 O, each Na shares faces with 0 to 1 Na and 0 to 1 P, edges with 2 to 4 Na, 0 to 3 B and 0 to 1 P, and corners with 2 to 6 Na, 0 to 1 B and 2 to 6 P. Through its 4 O, B1 shares edges with 3 Na, and corners with 1 Na, 1 B (B–O–B 115°) and 3 P. Through its 4 O, B2 shares edges with 2 Na, and corners with 2 Na, 1 B (B–O–B 115°) and 3 P. Through its 4 O, P1 shares corners with 9 Na and 2 B. Through its 4 O, P2 shares edges with 2 Na, and corners with 6 Na and 2 B. Through its 4 O, P3 shares a face with 1 Na, an edge with 1 Na, and corners with 6 Na and 2 B.", "The formation energy is relative to bcc Na, α-rhombohedral B, black P (measured enthalpies usually start from red P or else from white P, which lies higher) and O₂ molecules.", "The relaxed crystal is itself among the listed phases, one from the Materials Project, and the Materials Project or the COD lists a sample in its space group.", "No moments survive from a start with parallel spins.", "The band gap is indirect, from the zone-boundary point k = (0.5, 0, 0) to Γ. The least direct gap lies at Γ. Here k is in the reciprocal axes of the conventional cell."]}, "run_times": {"relaxation_and_ground_state": ["The learned potential PET-MAD, first guess at the structure, which DFT may not use (46 atoms): 35 s on 4 vCPUs (AMD EPYC).", "r²SCAN single point, 2 runs (46 atoms): 22 s (18 k-points, spin-polarised) and 33 s (90 k-points) on 16 vCPUs (AMD EPYC).", "r²SCAN relaxation (46 atoms, 18 k-points, 6 steps): 28 s on 16 vCPUs (AMD EPYC).", "r²SCAN single point with band energies, 2 runs (46 atoms, 18 k-points): 22 s (bands at 21 k-points) and 40 s (bands at 58 k-points) on 16 vCPUs (AMD EPYC).", "Together these used 41 vCPU-minutes."]}}